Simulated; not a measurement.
{"formula": "AgMgRuF6", "space_group": "P-31c", "property": "Bader charges", "method": {"name": "r²SCAN, with Bader's analysis of the density", "program": "our DFT code", "known_error": "In our tests on over 100 crystals, our DFT code's and VASP's mean charges of an element differed by 0.01 e in the median, and by about 0.3 e at most, in perchlorates, where our DFT code's match a calculation with all the electrons."}, "notes": ["A Bader charge is not an oxidation state: in a salt it's usually smaller, and in an alloy it also counts how the atoms share the space.", "Our own script averages the atoms' charges, and gives any maximum of the density on a bond between two like atoms of a non-metal or metalloid to those atoms.", "The remaining notes are on the crystal's structure and ground state.", "r²SCAN can choose the wrong magnetic order, or give one to a crystal that really has none."], "caution": "The crystal's structure or ground state is in some doubt; see the notes after the results.", "structure": {"cell": {"a": 5.303, "c": 10.367}, "sites": [["Ag", "2b", 0, 0, 0], ["Mg", "2c", "1/3", "2/3", 0.25], ["Ru", "2d", "2/3", "1/3", 0.25], ["F", "12i", 0.0013, 0.3579, 0.1488]], "relaxed_in": "r²SCAN", "starting_structure": "a calculated one from the Alexandria database"}, "values": {"mean_charges_e": {"Ag": 0.85, "Mg": 1.79, "Ru": 1.79, "F": -0.74}, "mean_basin_volumes_Å3": {"Ag": 20.2, "Mg": 4.5, "Ru": 12.6, "F": 14.7}}, "ground_state": {"method": "r²SCAN", "program": "our DFT code", "energy_above_hull_meV_per_atom": 64, "magnetic_order": "ferromagnetic", "kind_of_order_is_decided_in_this_method": false}, "notes_on_the_results": {"notes": ["The remaining notes are on the crystal's structure and ground state.", "The magnetic order is undecided, since the lowest states are too close to rank with confidence.", "The gap depends on the order: in r²SCAN and on the same k-points, another state, with opposed spins and no net moment, has a gap that is 0.07 eV wider.", "Without a U, the gap in r²SCAN of a compound with moments on an open d shell can be several times too narrow.", "The ground state leaves out spin–orbit coupling, which is strong on Ru, and can change or remove the moments, and with them the order and any gap."]}, "run_times": {"this_property": ["Our DFT code, r²SCAN single point with Bader charges (18 atoms, 196 k-points, spin-polarised): 14 s on 16 vCPUs (Intel Xeon)."]}}